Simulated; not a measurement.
{"formula": "Ca5In2Sb6", "space_group": "Pbam", "property": "lattice thermal conductivity", "of": {"temperature_K": 300}, "method": {"name": "the phonons' Boltzmann equation with three-phonon, four-phonon and isotope scattering, and wave-like tunnelling between branches, on forces from r²SCAN+rVV10", "program": "The DFT code, phono3py 4.13 and FourPhonon 1.3, with our own scripts for the force constants", "known_error": "In our test of r²SCAN near 300 K on 44 crystals that are bonded in three dimensions, it lay typically 13% above single crystals' measured values and 50% above polycrystals', and one in ten was off by a factor of 2."}, "notes": ["The crystal is taken as perfectly ordered, and any mixing of its elements on one kind of site, as in a solid solution, would usually lower the conductivity, and greatly if their masses differ widely.", "The conductivity is a mean over directions, for the perfect lattice as it is at 0 K, whether or not that survives to this temperature.", "The force constants were fitted to the forces in 54 randomly displaced supercells, with Born charges found by perturbation theory with r²SCAN.", "The strongest bonds set the cubic forces' share, which says little of a loosely held atom.", "The carriers' medians are weighted by the heat that each mode carries, and that of the free path needn't be the product of the other two. These medians follow whichever modes still carry the heat, so more scattering can raise them.", "Branches are counted from the lowest at each wavevector.", "The phonons' mesh has 195 wavevectors, and a listed mode's share of the heat is that of all its equivalent wavevectors together. The modes nearest Γ also stand for the longer waves that the mesh misses, so their shares, and those of the lowest frequencies, depend on the mesh.", "Tunnelling between branches is in the conductivity, and is left out of the shares of the heat and of the medians.", "An element's sites are numbered in the order in which the structure lists them.", "Wavevectors q are in the reciprocal axes of the conventional cell.", "The values leave out spin–orbit coupling."], "caution": "The crystal's structure or ground state is in some doubt; see the notes after the results.", "values": {"conductivity_W_per_m_K": 1.4, "conductivity_by_axis_W_per_m_K": {"a": 1.1, "b": 1.1, "c": 2.0}, "isotopically_pure_conductivity_W_per_m_K": 1.4, "conductivity_in_100_nm_grains_W_per_m_K": 1.1, "conductivity_by_axis_within_one_100_nm_grain_W_per_m_K": {"a": 0.8, "b": 0.87, "c": 1.5}, "frequency_below_which_heat_is_carried_in_100_nm_grains_cm-1": {"50%": 43, "90%": 101}, "percent_of_heat_by_the_lowest_three_branches_in_100_nm_grains": 45, "lattice_thermal_diffusivity_mm2_per_s": 1.0, "isochoric_heat_capacity_MJ_per_m3_K": 1.33, "heat_carriers": {"median_free_path_nm": 20, "median_speed_km_per_s": 1.8, "median_lifetime_ps": 11, "percent_of_heat_capacity_that_carries_half_the_heat": 1.0}, "frequency_below_which_heat_is_carried_cm-1": {"50%": 35, "90%": 90}, "percent_of_heat_by_frequency_cm-1": {"0 to 20": 12, "20 to 40": 46, "40 to 60": 20, "60 to 80": 8, "80 to 100": 6, "100 to 120": 2, "120 to 140": 1, "over 140": 4}, "percent_of_heat_by_branch": {"1": 18, "2": 17, "3": 21, "4": 6, "5": 4, "6": 3, "7 to 78": 32}, "modes_that_carry_the_most_heat": [{"branch": 3, "at": "q = (0, 0, 1/13)", "equivalent_wavevectors": 2, "frequency_cm-1": 23, "speed_km_per_s": 4.0, "lifetime_ps": 57, "percent_of_heat": 6.3}, {"branch": 3, "at": "q = (1/5, 0, 0)", "equivalent_wavevectors": 2, "frequency_cm-1": 21, "speed_km_per_s": 3.7, "lifetime_ps": 46, "percent_of_heat": 4.2}, {"branch": 1, "at": "q = (0, 1/3, 1/13)", "equivalent_wavevectors": 4, "frequency_cm-1": 20, "speed_km_per_s": 2.0, "lifetime_ps": 46, "percent_of_heat": 2.9}, {"branch": 2, "at": "q = (1/5, 0, 1/13)", "equivalent_wavevectors": 4, "frequency_cm-1": 19, "speed_km_per_s": 2.2, "lifetime_ps": 46, "percent_of_heat": 2.9}, {"branch": 3, "at": "q = (1/5, 0, 1/13)", "equivalent_wavevectors": 4, "frequency_cm-1": 28, "speed_km_per_s": 3.5, "lifetime_ps": 18, "percent_of_heat": 2.7}, {"branch": 1, "at": "q = (1/5, 1/3, 1/13)", "equivalent_wavevectors": 8, "frequency_cm-1": 23, "speed_km_per_s": 1.9, "lifetime_ps": 28, "percent_of_heat": 2.7}, {"branch": 3, "at": "q = (0, 1/3, 0)", "equivalent_wavevectors": 2, "frequency_cm-1": 29, "speed_km_per_s": 3.2, "lifetime_ps": 22, "percent_of_heat": 2.5}, {"branch": 2, "at": "q = (1/5, 1/3, 0)", "equivalent_wavevectors": 4, "frequency_cm-1": 22, "speed_km_per_s": 2.2, "lifetime_ps": 30, "percent_of_heat": 2.3}], "heat_capacity_weighted_anharmonic_linewidth_percent_of_frequency": 2.1, "cubic_forces_at_classical_thermal_displacements_percent_of_harmonic": 21, "four_phonon_percent_of_heat_carrying_phonons_scattering": 9, "tunnelling_percent_of_conductivity": 12}, "measured": ["Measured: thermal conductivity 1.4 W/(m K) (300 K).", "Measured: thermal conductivity 1.1 W/(m K) (polycrystal, 320 K, less the electrons' part)."], "structure": {"cell": {"a": 12.085, "b": 14.233, "c": 4.564}, "sites": [["Ca", "2a", 0, 0, 0], ["Ca", "4g", 0.0904, 0.2478, 0], ["Ca", "4g", 0.1772, 0.5148, 0], ["In", "4h", 0.1634, 0.7135, 0.5], ["Sb", "4g", 0.1625, 0.8295, 0], ["Sb", "4h", 0.037, 0.4044, 0.5], ["Sb", "4h", 0.1504, 0.093, 0.5]], "relaxed_in": "r²SCAN+rVV10", "starting_structure": "a calculated one from the Materials Project"}, "ground_state": {"method": "r²SCAN+rVV10", "program": "dft", "energy_above_hull_meV_per_atom": 0, "magnetic_order": "none"}, "notes_on_the_results": {"notes": ["The conductivity would be 10% higher without four-phonon scattering, and unchanged in the relaxation-time approximation.", "Our own correction for the longest sound waves, which phono3py's mesh samples poorly, gives 13% of the conductivity.", "The grains' walls are taken to scatter every phonon. The conductivity in grains includes 0.17 W/(m K) of tunnelling, which was calculated again with the walls' scattering added to the modes' widths. The values by axis within one grain include tunnelling.", "Tunnelling isn't calculated again for the mean values without four-phonon scattering and with one isotope of each element, but is held at 0.17 W/(m K).", "By the fitted force constants, the lowest optical mode at Γ is 35 cm⁻¹, moving the atoms mostly along c, with 71% of its kinetic energy on Sb (45% on Sb2 and 14% on Sb1), 17% on Ca and 13% on In; and the lowest mode of the waves that double the cell, at q = (1/2, 0, 0), is 23 cm⁻¹, moving the atoms mostly along c, with 66% of its kinetic energy on Sb (28% on Sb2 and 19% on Sb3), 17% on Ca and 17% on In. Under 40 cm⁻¹ the fit can be off by tens of cm⁻¹, and can hide a weak instability. A mode can be low because its atoms are heavy, so these shares needn't show which atom is held most loosely.", "A separate calculation of its harmonic spectrum, by frozen waves, found no imaginary mode at its own wavevectors.", "The remaining notes are on the crystal's structure and ground state.", "The ground state's band edges weren't searched for again with spin–orbit coupling, so its gap with that may be too wide.", "In r²SCAN+rVV10, a gap as narrow as this crystal's is often half the real one, or less."]}, "run_times": {"this_property": ["Drawing of randomly displaced supercells: 1 s on 4 vCPUs (AMD EPYC).", "r²SCAN+rVV10 single point, 58 runs: from 34 s (78 atoms, 2×2×2 k-mesh) to 3.3 min (130 atoms, 12 k-points) on 16 vCPUs, summing to 90 min.", "r²SCAN DFPT permittivity and Born charges with their ground state (26 atoms, 60 k-points, 240-point k-mesh for the density and further k-points of its own for the field's response): 5.3 min on 16 vCPUs (AMD EPYC).", "phono3py and FourPhonon, phonon Boltzmann transport with three-phonon scattering and randomly sampled four-phonon processes, after a fit of force constants to given forces (26 atoms, 195 three-phonon q-points): 4.9 min on 16 vCPUs (AMD EPYC).", "Together these used 27 vCPU-hours."]}}